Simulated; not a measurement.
{"formula": "RbBa2PuBr8", "space_group": "Pmmm", "property": "magnetic ground state among collinear orders", "method": {"name": "r²SCAN+rVV10", "program": "dft", "known_error": "On compounds of Ce, Yb and the actinides in our tests, it told rightly whether a magnet has a net moment or is an antiferromagnet in 29 of 41, and gave moments to 30 of 43 that have no magnetic order."}, "notes": ["The moments are spins alone, and a site's is that within a sphere whose radius is about 0.4 of its atom's shortest bond.", "The values with spin–orbit coupling rest on a further run, with no atom moved and the spins started along c. All the others leave it out. A small change in an actinide's spin doesn't show that the coupling matters little.", "A partly filled 5f shell has several states in r²SCAN, and a calculation can end in one that is up to 0.1 eV per atom above the lowest, with another gap and another ranking of the magnetic orders.", "The moments on plutonium are the spins alone, without the orbital moment, which opposes the spin and is usually as large or larger. The real moments on plutonium, and their order, may be quite different, or they may vanish. With five 5f electrons plutonium's real moment is about 1 μB at most, and with six it is zero, so a larger spin here doesn't mean a larger real moment.", "r²SCAN puts the filled 5f levels of plutonium too high and the empty ones too low, so the real gap may be much wider than r²SCAN's, as it was by 1.5 to 2 eV in our tests of three dioxides.", "With spin–orbit coupling a gap in r²SCAN+rVV10 is usually too narrow, so it needn't be nearer the real one than the gap without."], "caution": "Some of these results are doubtful; see the notes after them.", "values": {"magnetic_order": "ferromagnetic", "kind_of_order_is_decided_in_this_method": false, "net_moment_μB_per_formula_unit": 5.0, "magnetisation_T": 0.14, "site_moments_μB": {"Pu": 4.88}, "with_spin_orbit": {"sizes_of_spin_moments_μB": {"Pu": 4.71}, "net_spin_moment_μB_per_formula_unit": 4.86}, "without_it_on_the_same_k_points": {"sizes_of_spin_moments_μB": {"Pu": 4.88}, "net_spin_moment_μB_per_formula_unit": 5.0}}, "structure": {"cell": {"a": 5.416, "b": 7.583, "c": 10.501}, "sites": [["Rb", "1a", 0, 0, 0], ["Ba", "2t", 0.5, 0.5, 0.247], ["Pu", "1c", 0, 0, 0.5], ["Br", "2o", 0.5, 0.2565, 0], ["Br", "2p", 0.5, 0.2213, 0.5], ["Br", "4u", 0, 0.2459, 0.2815]], "relaxed_in": "r²SCAN+rVV10", "starting_structure": "a calculated one from the Alexandria database"}, "ground_state": {"method": "r²SCAN+rVV10", "program": "dft", "energy_above_hull_meV_per_atom": 63}, "notes_on_the_results": {"notes": ["By their coarse meshes of k-points, the list's energies can be several meV off.", "The crystal's relaxation moved far from the starting structure.", "The crystal's relaxation began in space group P2/m with 12 atoms in the primitive cell, and ended within 0.03 Å of the higher symmetry of space group Pmmm.", "The magnetic order is undecided, since the lowest states are too close to rank with confidence. One of them has opposed spins and no net moment, and the values are for another.", "This is the lowest state found from 13 collinear starts. The list's distances and energies, per Pu, are from rougher runs with fewer k-points, on the structure relaxed from parallel spins. With the two compared states relaxed and with the full k-points, the best other state lies 0.4 meV per Pu higher. The gap depends on the order: in r²SCAN+rVV10 and on the same k-points, another state, with opposed spins and no net moment, has a gap that is 0.11 eV wider. The list leaves out further states, from +55 up."]}}